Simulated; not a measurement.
{"formula": "Ti2NbN", "space_group": "R-3m", "property": "relaxed structure and formation energy", "method": {"name": "r²SCAN", "program": "dft", "known_error": "On compounds other than oxides and halides in our tests, it missed measured formation enthalpies by 0.06 eV per atom and volumes by 1.6% on average. Its competing phases and elements may have used any of our builds. Put on one zero, their energies agreed within 0.13 meV per atom in nine of ten, but about one magnetic run in fifty ended in another state."}, "notes": ["A learned potential took the relaxation's first steps, and DFT finished it. No distortion of lower symmetry was looked for, except any that an order of spins or orbitals brings, so the crystal may be unstable against one.", "The hull is built from a list of measured and predicted phases of these elements, in the same method. Most of those were relaxed by a learned potential and then loosely by DFT, which in a few left the potential's cell as it was.", "In our tests the cohesive energies of 22 transition metals missed by 0.4 eV per atom on average, and a compound carries its elements' errors in proportion.", "The states at the Fermi level are averaged over about 0.1 eV.", "The formation energy is relative to ω-Ti (lower in r²SCAN than its usual form), bcc Nb and N₂ molecules.", "Our list of phases has no other structure of this formula, so none was compared."], "structure": {"cell": {"a": 2.961, "c": 21.903}, "sites": [["Ti", "6c", 0, 0, 0.2206], ["Nb", "3a", 0, 0, 0], ["N", "3b", 0, 0, 0.5]], "relaxed_in": "r²SCAN", "before_relaxation": {"source": "a calculated one from the Alexandria database", "space_group": "R-3m", "cell": {"a": 2.976, "c": 21.956}, "sites": [["Ti", "6c", 0, 0, 0.2205], ["Nb", "3a", 0, 0, 0], ["N", "3b", 0, 0, 0.5]]}}, "values": {"formation_energy_eV_per_atom": -1.027, "energy_above_hull_meV_per_atom": 67, "cohesive_energy_eV_per_atom": 6.17, "band_gap_eV": 0.0, "states_at_fermi_level_per_eV_per_atom": 0.74, "unenhanced_sommerfeld_coefficient_mJ_per_K2_per_mol_of_atoms": 1.74, "density_g_per_cm3": 6.07, "volume_Å3_per_atom": 13.86, "magnetic_order": "none", "dimensions_of_bonding": 3, "is_polar": false, "nearest_neighbours_Å": {"Ti–N": 2.08, "Nb–Nb": 2.96}, "neighbours": {"Ti": "3 N at 2.08 Å, 9 Ti (3 at 2.92 and 6 at 2.96 Å) and 3 Nb at 3.00 Å", "Nb": "6 Nb at 2.96 Å and 6 Ti at 3.00 Å [cuboctahedron]", "N": "6 Ti at 2.08 Å [NTi₆ octahedron]"}, "lowest_mixture_of_other_formulas": [{"formula": "Ti2N", "space_group": "P4_2/mnm", "share_of_atoms": 0.75, "formation_energy_eV_per_atom": -1.458, "structure_is_from": "the Materials Project"}, {"formula": "Nb", "share_of_atoms": 0.25}], "energy_above_that_mixture_meV_per_atom": 67}, "notes_on_the_results": {"notes": ["Through its 3 N, Ti shares edges with 3 Ti, and corners with 9 Ti (Ti–N–Ti 91 to 180°). That count leaves out Nb.", "No lower state came from starting with parallel or opposed spins."]}, "run_times": {"relaxation_and_ground_state": ["The learned potential PET-MAD, first guess at the structure, which DFT may not use (4 atoms): 10 s on 4 vCPUs (Intel Xeon).", "r²SCAN single point, 11 runs: from 5 s (4 atoms, 722 k-points, light settings) to 12 s (4 atoms, 722 k-points, spin-polarised, light settings) on 4 vCPUs (AMD EPYC), summing to 87 s.", "r²SCAN single point, 4 runs (8 atoms, 392 k-points, spin-polarised, light settings): 5 to 9 s each on 16 vCPUs (AMD EPYC), summing to 27 s.", "r²SCAN relaxation (4 atoms, 784 k-points, 5 steps): 16 s on 4 vCPUs (AMD EPYC).", "r²SCAN relaxation (4 atoms, 4,624 k-points, 6 steps): 14 s on 16 vCPUs (AMD EPYC).", "r²SCAN single point with band energies (4 atoms, 1,024 k-points, bands at 438 k-points): 8 s on 4 vCPUs (AMD EPYC).", "Together these used 19 vCPU-minutes."]}}